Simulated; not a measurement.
{"formula": "Ba2AgP2", "space_group": "C2/m", "property": "orbital make-up of the electronic states", "method": {"name": "r²SCAN+rVV10, with Löwdin's projections of the states", "program": "our DFT code", "known_error": "In our tests on 61 crystals, our DFT code and VASP agreed within 0.05 eV on a centre and 1 point on a share nine times in ten, but another choice of orbitals often changes a share by 10 to 60% of itself, and typically moves a centre by 0.1 eV, or by 0.3 for an early metal's d and 0.7 for a metal's p."}, "notes": ["Our DFT code projects the states on free atoms' orbitals, made orthogonal by Löwdin's method, and our own script averages over energy, so counts and shares are approximate.", "A shell's centre is the mean energy of the middle 80% of its filled states, over all its element's atoms, and its marks are the means around their 10% and 90% points. Its count includes its share of the bonds, so a formally empty shell has one too.", "Energies are from the valence-band top, and states are counted down to −12 eV, or −17 for Ba 5p and P 3p. A shell may have gaps between its marks, so its centre is a mean and needn't be a level. Weight in a distant band can pull a mark far out, and the centre too.", "The shares of the highest filled and the lowest empty state are means over any states that are degenerate with them. Those within 0.3 eV can differ, since a flatter band nearby can outweigh that state.", "The rest of the states lies in shells that aren't named, such as most elements' outer s, or in no orbital, as between the atoms. Most metals' empty p shells aren't projected on, so their neighbours' counts and shares take in part of that weight.", "The empty d shell of Ba is projected on for the shares, and not for the counts.", "The d shell of Ba is wide enough to take in part of the neighbours' states, so its weight in the filled states can be too high.", "These states are calculated without spin–orbit coupling, which would split Ba 5p."], "caution": "The crystal's structure or ground state is in some doubt; see the notes after the results.", "values": {"filled_shells": {"Ba 5p": {"electrons_per_atom": 6.0, "centre_eV": -13.89, "lower_mark_eV": -14.5, "upper_mark_eV": -13.1}, "Ag 4d": {"electrons_per_atom": 9.8, "centre_eV": -5.56, "lower_mark_eV": -6.1, "upper_mark_eV": -4.5}, "P 3p": {"electrons_per_atom": 4.6, "centre_eV": -2.52, "lower_mark_eV": -6.1, "upper_mark_eV": -1.1}}, "shares_within_0.3_eV_of_the_valence_band_top_percent": {"P 3p": 74, "Ba 5d": 10, "Ag 4d": 9, "the rest": 7}, "shares_within_0.3_eV_of_the_conduction_band_bottom_percent": {"Ba 5d": 74, "P 3p": 7, "Ag 4d": 2, "the rest": 17}, "shares_of_the_highest_filled_state_percent": {"P 3p": 82, "Ag 4d": 10, "Ba 5d": 1, "the rest": 7}, "shares_of_the_lowest_empty_state_percent": {"Ba 5d": 77, "P 3p": 5, "Ag 4d": 4, "the rest": 14}}, "structure": {"cell": {"a": 11.709, "b": 4.44, "c": 11.238, "beta": 109.41}, "sites": [["Ba", "4i", 0.0872, 0, 0.408], ["Ba", "4i", 0.2995, 0, 0.8516], ["Ag", "4i", 0.426, 0, 0.1748], ["P", "4i", 0.0401, 0, 0.9216], ["P", "4i", 0.3446, 0, 0.3568]], "relaxed_in": "r²SCAN+rVV10", "starting_structure": "a calculated one from the Alexandria database"}, "ground_state": {"method": "r²SCAN+rVV10", "program": "our DFT code", "energy_above_hull_meV_per_atom": 50, "magnetic_order": "none"}, "notes_on_the_results": {"notes": ["The highest energy at which Ba 5p holds most of the states is −13.38 eV, and the next band begins 0.95 eV above that.", "The remaining notes are on the crystal's structure and ground state.", "In r²SCAN+rVV10, a gap as narrow as this crystal's is often half the real one, or less."]}, "run_times": {"this_property": ["Our DFT code, r²SCAN+rVV10 single point with density of states, 2 runs (10 atoms, 9×9×9 k-mesh, 14×14×14 k-mesh for the density of states): 88 to 90 s each on 16 vCPUs (AMD EPYC).", "Of these, the runs added for the analysis of the shells (methods run: r²SCAN+rVV10) used 24 vCPU-minutes.", "Of these, the runs added for the analysis of the band edges (methods run: r²SCAN+rVV10) used 23 vCPU-minutes.", "A calculation may also rest on runs that weren't added for it."]}}